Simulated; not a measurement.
{"formula": "NaCaTaO4", "space_group": "Cmcm", "property": "spin–orbit splittings at the band edges", "method": {"name": "r²SCAN with spin–orbit coupling", "program": "dft", "known_error": "In our tests on 11 semiconductors with no atom heavier than tellurium, r²SCAN's split-off energies were typically 5% under the measured ones (in Carrier and Wei, arXiv:cond-mat/0403409), while its gaps are usually too narrow, and its spin splittings have had only one test against measurement (Sakano et al., arXiv:1205.3005)."}, "notes": ["The bands, and so the gap, were made self-consistent with spin–orbit coupling, with no atom moved.", "The crystal has an inversion, which with time reversal keeps every level twofold, so no band's spins are split.", "Coordinates of k are in the reciprocal axes of the conventional cell.", "The remaining notes are on the crystal's structure and ground state.", "In a wide-gap oxide of Ti, V, Nb, Ta, Mo or W, the gap in r²SCAN is typically 0 to 15% below the measured edge of absorption, by our tests."], "structure": {"cell": {"a": 6.158, "b": 9.583, "c": 7.151}, "sites": [["Na", "4c", 0, 0.3215, 0.25], ["Ca", "4a", 0, 0, 0], ["Ta", "4c", 0, 0.6482, 0.25], ["O", "8f", 0, 0.2393, 0.5431], ["O", "8g", 0.2435, 0.5305, 0.25]], "relaxed_in": "r²SCAN", "starting_structure": "a calculated one from the Open Quantum Materials Database"}, "values": {"r²SCAN_gap_without_the_coupling_eV": 4.65, "r²SCAN_gap_with_the_coupling_eV": 4.64, "valence_top_at": "zone-boundary point k = (0, 1, 0)", "conduction_bottom_at": "Γ", "valence_spin_splitting_meV": 0, "valence_spin_splitting_coefficient_α_eV_Å": 0, "conduction_spin_splitting_meV": 0, "conduction_spin_splitting_coefficient_α_eV_Å": 0}, "ground_state": {"method": "r²SCAN", "program": "dft", "energy_above_hull_meV_per_atom": 75, "magnetic_order": "none"}, "notes_on_the_results": {"notes": ["Without the coupling, neither edge is a threefold level that lies clear of the other bands, so no split-off energy is given."]}, "run_times": {"this_property": ["r²SCAN+SOC single point with band energies (14 atoms, 48 k-points, with a search for the band edges over many further k-points): 7 s on 16 vCPUs (AMD EPYC)."]}}